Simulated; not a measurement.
{"formula": "C4H3AgN2O", "space_group": "P2_1/c", "property": "phonon spectrum", "method": {"name": "harmonic phonons by finite displacements in r²SCAN+rVV10", "program": "The DFT code for the forces and phonopy 4.13 for the interpolation, with our own scripts for the force constants and sums", "known_error": "In our tests of r²SCAN on insulators without moments, the highest optical frequency at Γ, without any longitudinal shift, was typically 1.3% from the measured one (91 crystals) and the entropy at 298 K 1.2% (62), with nine in ten within about 6 and 4%, but one soft polar mode was 30% too low."}, "notes": ["The force constants are from frozen waves at 8 distinct wavevectors, on a superlattice that is at least 10 Å across.", "The LO–TO splitting is from Born charges and ε∞ found by perturbation theory with r²SCAN.", "The sums over the modes are given whether or not the crystal survives to each temperature, and leave out anharmonicity and thermal expansion.", "An instability between the calculated wavevectors could be missed, as could a weak one to a uniform strain.", "The Debye temperature is that of a Debye spectrum with the same mean frequency, and can lie far from the usual one, which rests on the sound waves.", "The dispersion's lines are in the reciprocal axes of the conventional cell, and run from Γ up to the wave that doubles the primitive cell. A point with * is interpolated, which is least sure for the lowest branches, and can make a real mode imaginary. At ζ = 0 the longitudinal modes have their shift for that direction. Only the lowest and the highest modes are listed, and … stands for the rest.", "Wavevectors q are in the reciprocal axes of the conventional cell.", "The remaining notes are on the crystal's structure and ground state.", "r²SCAN+rVV10 puts Cu's and Ag's filled d levels too high, so such a compound's gap is typically 0.6 to 1.1 eV too narrow, and can close."], "caution": "Some of these results are doubtful; see the notes after them.", "structure": {"cell": {"a": 7.391, "b": 5.295, "c": 12.61, "beta": 119.17}, "sites": [["Ag", "4e", 0.1308, 0.238, 0.0452], ["C", "4e", 0.1667, 0.1968, 0.8058], ["C", "4e", 0.2745, 0.6591, 0.4314], ["C", "4e", 0.3331, 0.6129, 0.2609], ["C", "4e", 0.3652, 0.7463, 0.361], ["O", "4e", 0.2679, 0.7156, 0.0138], ["N", "4e", 0.1869, 0.0796, 0.9039], ["N", "4e", 0.2254, 0.1085, 0.7282], ["H", "4e", 0.0955, 0.1185, 0.2873], ["H", "4e", 0.3883, 0.6806, 0.2008], ["H", "4e", 0.4536, 0.5795, 0.8866]], "relaxed_in": "r²SCAN+rVV10", "starting_structure": "a measured one from the Crystallography Open Database"}, "values": {"has_imaginary_modes": false, "highest_frequency_cm-1": 3221, "optical_frequencies_at_gamma_cm-1": [32, 39, 40, 46, 54, 59, 62, 77, 80, 87, 90, 92, 104, 108, 114, 119, 123, 134, 145, 149, 150, 156, 160, 184, 189, 191, 200, 201, 208, 212, 224, 227, 238, 245, 247, 256, 257, 402, 408, 409, 412, 505, 511, 515, 518, 552, 554, 555, 563, 605, 607, 608, 611, 689, 692, 694, 695, 789, 791, 793, 795, 872, 872, 876, 877, 880, 881, 889, 891, 977, 977, 988, 988, 1002, 1004, 1007, 1013, 1029, 1030, 1035, 1038, 1065, 1070, 1076, 1076, 1185, 1187, 1196, 1196, 1234, 1239, 1240, 1246, 1354, 1356, 1366, 1366, 1397, 1397, 1400, 1404, 1440, 1448, 1450, 1451, 1477, 1487, 1490, 1494, 1570, 1575, 1579, 1590, 1626, 1628, 1633, 1644, 3162, 3163, 3163, 3164, 3198, 3198, 3199, 3200, 3219, 3219, 3220, 3221], "frequencies_at_zone_boundary_cm-1": {"q = (1/2, 0, 0)": [22, 36, 36, 39, 41, 45, 46, 55, 60, 60, 80, 80, 81, 92, 95, 109, 115, 122, 123, 125, 136, 140, 146, 149, 149, 164, 180, 186, 195, 204, 206, 208, 216, 222, 230, 237, 243, 247, 253, 260, 403, 403, 408, 416, 506, 509, 517, 517, 552, 555, 557, 560, 605, 607, 609, 611, 690, 693, 694, 694, 789, 792, 794, 794, 871, 873, 876, 877, 879, 884, 890, 892, 976, 977, 988, 989, 1002, 1004, 1007, 1012, 1029, 1030, 1034, 1037, 1068, 1073, 1073, 1074, 1190, 1190, 1191, 1193, 1234, 1239, 1239, 1245, 1352, 1356, 1364, 1369, 1397, 1399, 1400, 1402, 1443, 1449, 1450, 1450, 1480, 1481, 1490, 1497, 1571, 1577, 1582, 1586, 1625, 1626, 1629, 1656, 3161, 3162, 3162, 3164, 3198, 3198, 3199, 3200, 3220, 3220, 3221, 3221], "q = (0, 0, 1/2)": [27, 27, 33, 33, 46, 46, 54, 54, 68, 68, 78, 78, 82, 82, 106, 106, 114, 114, 116, 116, 133, 133, 152, 152, 161, 161, 163, 163, 200, 200, 208, 208, 223, 223, 234, 234, 250, 250, 257, 257, 405, 405, 410, 410, 510, 510, 515, 515, 552, 552, 560, 560, 606, 606, 609, 609, 690, 690, 695, 695, 790, 790, 795, 795, 872, 872, 879, 879, 883, 883, 887, 887, 977, 977, 988, 988, 1004, 1004, 1010, 1010, 1032, 1032, 1035, 1035, 1067, 1067, 1076, 1076, 1186, 1186, 1197, 1197, 1235, 1235, 1244, 1244, 1355, 1355, 1366, 1366, 1399, 1399, 1402, 1402, 1443, 1443, 1452, 1452, 1481, 1481, 1493, 1493, 1576, 1576, 1586, 1586, 1630, 1630, 1650, 1650, 3162, 3162, 3164, 3164, 3199, 3199, 3199, 3199, 3220, 3220, 3221, 3221], "q = (0, 1/2, 0)": [32, 32, 41, 41, 48, 48, 64, 64, 75, 75, 94, 94, 103, 103, 108, 108, 120, 120, 128, 128, 138, 138, 146, 146, 154, 154, 160, 160, 178, 178, 186, 186, 196, 196, 242, 242, 247, 247, 256, 256, 420, 420, 424, 424, 511, 511, 512, 512, 563, 563, 568, 568, 606, 606, 610, 610, 690, 690, 691, 691, 786, 786, 788, 788, 873, 873, 876, 876, 881, 881, 889, 889, 979, 979, 980, 980, 1007, 1007, 1009, 1009, 1031, 1031, 1035, 1035, 1070, 1070, 1072, 1072, 1191, 1191, 1192, 1192, 1237, 1237, 1245, 1245, 1357, 1357, 1360, 1360, 1400, 1400, 1403, 1403, 1446, 1446, 1454, 1454, 1488, 1488, 1496, 1496, 1575, 1575, 1588, 1588, 1626, 1626, 1634, 1634, 3162, 3162, 3163, 3163, 3198, 3198, 3199, 3199, 3219, 3219, 3219, 3219], "q = (1/2, 1/2, 0)": [34, 34, 41, 41, 47, 47, 66, 66, 73, 73, 96, 96, 99, 99, 104, 104, 118, 118, 132, 132, 138, 138, 149, 149, 156, 156, 160, 160, 178, 178, 184, 184, 198, 198, 240, 240, 247, 247, 258, 258, 418, 418, 425, 425, 510, 510, 513, 513, 564, 564, 567, 567, 606, 606, 609, 609, 690, 690, 691, 691, 786, 786, 788, 788, 873, 873, 876, 876, 880, 880, 888, 888, 979, 979, 980, 980, 1007, 1007, 1010, 1010, 1031, 1031, 1036, 1036, 1069, 1069, 1072, 1072, 1191, 1191, 1192, 1192, 1237, 1237, 1245, 1245, 1356, 1356, 1361, 1361, 1400, 1400, 1402, 1402, 1446, 1446, 1453, 1453, 1489, 1489, 1495, 1495, 1576, 1576, 1589, 1589, 1626, 1626, 1636, 1636, 3162, 3162, 3163, 3163, 3199, 3199, 3199, 3199, 3219, 3219, 3219, 3219], "q = (1/2, 0, 1/2)": [36, 36, 39, 39, 46, 46, 58, 58, 67, 67, 84, 84, 92, 92, 102, 102, 110, 110, 118, 118, 138, 138, 146, 146, 163, 163, 163, 163, 198, 198, 210, 210, 225, 225, 239, 239, 244, 244, 256, 256, 402, 402, 412, 412, 511, 511, 514, 514, 554, 554, 557, 557, 607, 607, 608, 608, 691, 691, 694, 694, 791, 791, 794, 794, 872, 872, 880, 880, 882, 882, 886, 886, 976, 976, 989, 989, 1003, 1003, 1011, 1011, 1031, 1031, 1034, 1034, 1070, 1070, 1074, 1074, 1190, 1190, 1192, 1192, 1235, 1235, 1244, 1244, 1354, 1354, 1368, 1368, 1398, 1398, 1401, 1401, 1446, 1446, 1450, 1450, 1480, 1480, 1494, 1494, 1577, 1577, 1584, 1584, 1625, 1625, 1644, 1644, 3162, 3162, 3164, 3164, 3198, 3198, 3199, 3199, 3220, 3220, 3221, 3221], "q = (0, 1/2, 1/2)": [38, 38, 39, 39, 48, 48, 63, 63, 75, 75, 81, 81, 96, 96, 108, 108, 123, 123, 130, 130, 149, 149, 151, 151, 156, 156, 157, 157, 172, 172, 186, 186, 220, 220, 223, 223, 244, 244, 256, 256, 421, 421, 423, 423, 511, 511, 512, 512, 565, 565, 566, 566, 607, 607, 609, 609, 690, 690, 691, 691, 786, 786, 788, 788, 875, 875, 875, 875, 884, 884, 884, 884, 980, 980, 980, 980, 1008, 1008, 1008, 1008, 1032, 1032, 1034, 1034, 1070, 1070, 1072, 1072, 1191, 1191, 1192, 1192, 1237, 1237, 1245, 1245, 1358, 1358, 1360, 1360, 1401, 1401, 1402, 1402, 1449, 1449, 1450, 1450, 1488, 1488, 1495, 1495, 1581, 1581, 1584, 1584, 1628, 1628, 1632, 1632, 3162, 3162, 3163, 3163, 3199, 3199, 3199, 3199, 3219, 3219, 3219, 3219], "q = (1/2, 1/2, 1/2)": [39, 39, 42, 42, 48, 48, 64, 64, 71, 71, 86, 86, 97, 97, 102, 102, 122, 122, 131, 131, 141, 141, 148, 148, 161, 161, 164, 164, 178, 178, 182, 182, 220, 220, 222, 222, 245, 245, 256, 256, 419, 419, 424, 424, 510, 510, 512, 512, 565, 565, 566, 566, 607, 607, 609, 609, 690, 690, 691, 691, 786, 786, 788, 788, 875, 875, 875, 875, 884, 884, 884, 884, 979, 979, 980, 980, 1008, 1008, 1008, 1008, 1033, 1033, 1034, 1034, 1070, 1070, 1072, 1072, 1191, 1191, 1192, 1192, 1237, 1237, 1245, 1245, 1356, 1356, 1361, 1361, 1400, 1400, 1401, 1401, 1449, 1449, 1450, 1450, 1489, 1489, 1494, 1494, 1580, 1580, 1587, 1587, 1628, 1628, 1633, 1633, 3162, 3162, 3163, 3163, 3199, 3199, 3199, 3199, 3219, 3219, 3219, 3219]}, "dispersion_cm-1": {"(ζ, 0, 0)": {"ζ = 0": [0, 0, 0, 32, 39, 40, 46, 54, 59, 62, 77, 87, 90, 92, 97, 104, 111, "…", 3199, 3200, 3219, 3219, 3221, 3221], "ζ = 1/4*": [15, 25, 33, 36, 37, 40, 48, 54, 59, 61, 78, 85, 86, 91, 99, "…", 3199, 3200, 3219, 3219, 3221, 3221], "ζ = 1/2": [22, 36, 36, 39, 41, 45, 46, 55, 60, 60, 80, 80, 81, 92, 95, "…", 3198, 3199, 3200, 3220, 3220, 3221, 3221]}, "(0, ζ, 0)": {"ζ = 0": [0, 0, 0, 32, 39, 40, 46, 54, 59, 62, 80, 87, 90, 92, 95, 104, 108, "…", 3199, 3200, 3219, 3219, 3221, 3221], "ζ = 1/4*": [27, 30, 32, 43, 44, 44, 52, 57, 61, 69, 81, 88, 93, 101, 103, "…", 3200, 3219, 3219, 3220, 3220], "ζ = 1/2": [32, 32, 41, 41, 48, 48, 63, 63, 75, 75, 94, 94, 103, 103, 108, 108, 120, 120, 128, 128, 138, 138, 146, 146, 154, 154, 160, 160, 178, 178, "…", 3163, 3163, 3199, 3199, 3199, 3199, 3219, 3219, 3219, 3219]}, "(0, 0, ζ)": {"ζ = 0": [0, 0, 0, 33, 39, 40, 46, 54, 59, 62, 77, 81, 87, 90, 92, 104, 108, "…", 3199, 3200, 3219, 3219, 3221, 3221], "ζ = 1/4*": [15, 18, 34, 37, 40, 45, 46, 54, 60, 66, 75, 81, 84, 87, 94, "…", 3199, 3200, 3219, 3219, 3221, 3221], "ζ = 1/2": [27, 27, 33, 33, 46, 46, 55, 55, 68, 68, 78, 78, 82, 82, 106, 106, 114, 114, 116, 116, 133, 133, 152, 152, 161, 161, 163, 163, 200, 200, "…", 3163, 3163, 3199, 3199, 3199, 3199, 3220, 3220, 3221, 3221]}}, "density_of_states": {"bin_width_cm-1": 200, "percent_of_modes": [24, 7, 9, 9, 9, 12, 7, 11, 3, 0, 0, 0, 0, 0, 0, 6, 3]}, "mean_frequency_cm-1": 961, "mean_frequency_by_element_cm-1": {"Ag": 88, "C": 885, "O": 464, "N": 707, "H": 1688}, "debye_temperature_of_the_mean_frequency_K": 1843, "widest_gap_cm-1": 1498, "branch_groups": [{"branches": 40, "range_cm-1": [0, 262], "kinetic_energy_percent": {"Ag": 30, "C": 30, "N": 20, "O": 16}}, {"branches": 4, "range_cm-1": [401, 425], "kinetic_energy_percent": {"C": 47, "N": 29, "H": 20}}, {"branches": 4, "range_cm-1": [505, 520], "kinetic_energy_percent": {"O": 38, "C": 30, "N": 24}}, {"branches": 4, "range_cm-1": [551, 568], "kinetic_energy_percent": {"C": 42, "H": 30, "N": 22}}, {"branches": 4, "range_cm-1": [605, 611], "kinetic_energy_percent": {"C": 40, "N": 31, "O": 26}}, {"branches": 4, "range_cm-1": [689, 696], "kinetic_energy_percent": {"C": 69, "N": 23}}, {"branches": 4, "range_cm-1": [786, 795], "kinetic_energy_percent": {"C": 64, "N": 22, "H": 11}}, {"branches": 8, "range_cm-1": [871, 896], "kinetic_energy_percent": {"C": 40, "H": 37, "N": 12, "O": 10}}, {"branches": 4, "range_cm-1": [976, 989], "kinetic_energy_percent": {"H": 73, "C": 25}}, {"branches": 4, "range_cm-1": [1002, 1013], "kinetic_energy_percent": {"H": 69, "C": 27}}, {"branches": 4, "range_cm-1": [1029, 1038], "kinetic_energy_percent": {"N": 68, "C": 22}}, {"branches": 4, "range_cm-1": [1065, 1077], "kinetic_energy_percent": {"H": 39, "C": 38, "N": 22}}, {"branches": 4, "range_cm-1": [1185, 1198], "kinetic_energy_percent": {"C": 57, "H": 33}}, {"branches": 4, "range_cm-1": [1234, 1247], "kinetic_energy_percent": {"H": 49, "C": 43}}, {"branches": 4, "range_cm-1": [1352, 1369], "kinetic_energy_percent": {"H": 55, "N": 32, "C": 13}}, {"branches": 4, "range_cm-1": [1397, 1406], "kinetic_energy_percent": {"N": 44, "H": 36, "C": 19}}, {"branches": 4, "range_cm-1": [1440, 1457], "kinetic_energy_percent": {"C": 51, "H": 31, "N": 11}}, {"branches": 4, "range_cm-1": [1477, 1500], "kinetic_energy_percent": {"C": 64, "H": 23, "N": 13}}, {"branches": 4, "range_cm-1": [1570, 1594], "kinetic_energy_percent": {"C": 67, "O": 20}}, {"branches": 4, "range_cm-1": [1625, 1663], "kinetic_energy_percent": {"C": 78, "H": 10}}, {"branches": 4, "range_cm-1": [3161, 3164], "kinetic_energy_percent": {"H": 92}}, {"branches": 4, "range_cm-1": [3198, 3200], "kinetic_energy_percent": {"H": 91}}, {"branches": 4, "range_cm-1": [3219, 3221], "kinetic_energy_percent": {"H": 92}}], "zero_point_energy_meV_per_atom": 178.7, "vibrational_free_energy_meV_per_atom": {"50 K": 178, "100 K": 176, "200 K": 169, "298 K": 157, "600 K": 98, "1000 K": -19}, "vibrational_entropy_J_per_K_mol_atoms": {"50 K": 2.1, "100 K": 5.0, "200 K": 9.8, "298 K": 13.6, "600 K": 23.3, "1000 K": 32.9}, "isochoric_heat_capacity_J_per_K_mol_atoms": {"50 K": 3.1, "100 K": 5.6, "200 K": 8.4, "298 K": 10.9, "600 K": 16.8, "1000 K": 20.5}, "isochoric_specific_heat_at_298_K_J_per_g_K": 0.591, "mean_on_site_force_constant_N_per_m": {"Ag": 81, "C": 823, "O": 398, "N": 601, "H": 234}, "rms_displacement_along_one_axis_at_298_K_Å": {"Ag": 0.165, "C": 0.131, "O": 0.166, "N": 0.131, "H": 0.196}, "rms_displacement_along_one_axis_at_0_K_Å": {"Ag": 0.052, "C": 0.063, "O": 0.076, "N": 0.063, "H": 0.134}, "rms_displacement_by_axis_at_298_K_Å": {"Ag": {"a": 0.173, "b": 0.173, "c": 0.117}, "C": {"a": 0.134, "b": 0.135, "c": 0.113}, "O": {"a": 0.179, "b": 0.167, "c": 0.125}, "N": {"a": 0.134, "b": 0.138, "c": 0.106}, "H": {"a": 0.201, "b": 0.186, "c": 0.178}}}, "ground_state": {"method": "r²SCAN+rVV10", "program": "dft", "energy_above_hull_meV_per_atom": 249, "magnetic_order": "none"}, "notes_on_the_results": {"notes": ["The optical frequencies at Γ are without the shift of the longitudinal modes, which takes none above the highest.", "The zone's boundary is listed only where a wave doubles the cell. The softest mode there has 73% of its kinetic energy on Ag, 12% on C and 11% on N.", "The displacements are rough, since they rest on long waves that slide layers, chains or molecules past one another.", "The remaining notes are on the crystal's structure and ground state.", "Its volume ends 6% smaller than in the measured structure from which it began. The calculation leaves out thermal and zero-point expansion."]}, "run_times": {"this_property": ["r²SCAN+rVV10 single point, 299 runs: from 11 s (44 atoms, 64 k-points) to 99 s (88 atoms, 32 k-points) on 16 vCPUs, summing to 2.6 h.", "r²SCAN DFPT permittivity and Born charges with their ground state (44 atoms, 36 k-points, further k-points of its own for the field's response): 32 s on 16 vCPUs (AMD EPYC).", "phonopy, phonon spectrum and thermal properties from given force constants (44 atoms): 46 s on 4 vCPUs (Intel Xeon).", "phonopy, phonon density of states from given force constants (44 atoms): 12 s on 4 vCPUs (Intel Xeon).", "phonopy, phonon dispersion from given force constants (44 atoms): 3 s on 4 vCPUs (Intel Xeon).", "Together these used 42 vCPU-hours."]}}